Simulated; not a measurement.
{"formula": "KUTiTe5", "space_group": "Pmma", "property": "electric field gradients and quadrupole couplings", "method": {"name": "r²SCAN+rVV10", "program": "dft", "known_error": "In our tests on 74 crystals, none a known magnet or with a U, 83 quadrupole couplings lay typically 10% from the measured ones, but small ones can be far off, and in four salts with nearly degenerate d orbitals Fe's Mössbauer splittings were mostly 1.6 to 3 times too large."}, "notes": ["The gradients are for atoms at rest. Vzz is the tensor's principal value of largest size. A coupling is the size of eQVzz/h, for the isotope's tabulated quadrupole moment Q (Stone, IAEA, INDC(NDS)-0833, 2021). A site's number counts its element's sites in the structure's order.", "Spin–orbit coupling is left out, which can move the gradients at and beside U and Te. In our tests it moved some heavy elements' by next to nothing, and Bi's in Bi₂Se₃ by over half.", "The gradients are those of the magnetic state, whose order, uneven filling of the orbitals or slight distortion can give a site a gradient or an asymmetry that the structure's symmetry forbids. Where it makes a site's atoms differ, the largest is given. An NQR line leaves out the hyperfine field of that order, which would split it.", "The remaining notes are on the crystal's structure and ground state.", "A partly filled 5f shell has several states in r²SCAN, and a calculation can end in one that is up to 0.1 eV per atom above the lowest, with another gap and another ranking of the magnetic orders. In our tests, r²SCAN's volumes for metals with moments on uranium ran from 4% too small to 7% too large.", "DFT can miss strong correlation in the 5f bands of uranium, so the real states at the Fermi level may be quite different.", "r²SCAN+rVV10 can give a metal moments that are too large, or that the real one lacks, and can choose the wrong order."], "caution": "Some of these results are doubtful; see the notes after them.", "values": {"sites": {"K": {"Vzz_1e21_V_per_m2": -0.31, "asymmetry": 0.95, "isotope": "39K", "quadrupole_coupling_size_MHz": 0.458, "highest_NQR_line_MHz": 0.261}, "U": {"Vzz_1e21_V_per_m2": null}, "Ti": {"Vzz_1e21_V_per_m2": -2.87, "asymmetry": 0.1, "Vzz_axis": "towards a neighbouring Ti", "isotope": "49Ti", "quadrupole_coupling_size_MHz": 17.1, "highest_NQR_line_MHz": 3.66}, "Te1": {"Vzz_1e21_V_per_m2": -17.9, "asymmetry": 0.45}, "Te2": {"Vzz_1e21_V_per_m2": 54.0, "asymmetry": 0.19}, "Te3": {"Vzz_1e21_V_per_m2": -11.2, "asymmetry": 0.26}}}, "structure": {"cell": {"a": 6.118, "b": 8.176, "c": 10.306}, "sites": [["K", "2e", 0.25, 0, 0.2223], ["U", "2f", 0.25, 0.5, 0.6699], ["Ti", "2b", 0, 0.5, 0], ["Te", "2f", 0.25, 0.5, 0.2243], ["Te", "4h", 0, 0.2401, 0.5], ["Te", "4k", 0.25, 0.2484, 0.8923]], "relaxed_in": "r²SCAN+rVV10", "starting_structure": "a calculated one, made by putting other elements into a structure from the Materials Project or the Crystallography Open Database and relaxing it with the learned potential PET-OMat"}, "ground_state": {"method": "r²SCAN+rVV10", "program": "dft", "energy_above_hull_meV_per_atom": 21, "magnetic_order": "antiferromagnetic", "kind_of_order_is_decided_in_this_method": false}, "notes_on_the_results": {"notes": ["In 10²¹ V/m², Vzz comes out as −14.2 (asymmetry 0.84) at U. That isn't given as a value, since the f shell may be partly filled, and this calculation can't be relied on for which of its orbitals are filled.", "Among the atoms of Ti, Vzz lies along 2 different directions.", "At K, Te1, Te2 and Te3, a coarser mesh of k-points may change the gradient by up to a quarter, or by 0.04 × 10²¹ V/m² where it is small.", "Where the asymmetry is near 1, Vzz's sign and axis say little.", "The remaining notes are on the crystal's structure and ground state.", "The ground state's moments on uranium are the spins alone, without the orbital moments that spin–orbit coupling brings. The real moments on uranium, and their order, may be quite different, and in many such metals they vanish.", "The magnetic order is undecided, since the lowest states are too close to rank with confidence."]}, "run_times": {"this_property": ["r²SCAN+rVV10 single point with electric field gradients, 2 runs (32 atoms, spin-polarised): 5.1 min (60 k-points) and 7.0 min (120 k-points) on 16 vCPUs (Intel Xeon)."]}}